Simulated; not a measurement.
{"formula": "Ba2IrPtN", "space_group": "P4/mmm", "property": "Mössbauer parameters", "of": {"nucleus": "193Ir"}, "method": {"name": "r²SCAN+rVV10", "program": "dft", "known_error": "These runs use's own PAW data, which differ from the ground state's."}, "notes": ["Spin–orbit coupling is left out, which can move the gradients at and beside Ir and Pt. In our tests it moved some heavy elements' by next to nothing, and Bi's in Bi₂Se₃ by over half."], "values": {"sites": {"Ir": {"isomer_shift_mm_per_s": 2.2, "quadrupole_splitting_mm_per_s": -10.5, "Vzz_1e21_V_per_m2": -68.1, "asymmetry": 0, "Vzz_axis": "along c (towards a neighbouring N)"}}}, "structure": {"cell": {"a": 5.681, "c": 3.725}, "sites": [["Ba", "2e", 0, 0.5, 0.5], ["Ir", "1a", 0, 0, 0], ["Pt", "1c", 0.5, 0.5, 0], ["N", "1b", 0, 0, 0.5]], "relaxed_in": "r²SCAN+rVV10", "starting_structure": "a calculated one from the Alexandria database"}, "ground_state": {"method": "r²SCAN+rVV10", "program": "dft", "energy_above_hull_meV_per_atom": 76, "magnetic_order": "none"}, "notes_on_the_results": {"notes": ["The parameters are for atoms at rest. Velocities are for the γ ray of 73 keV. The splitting has the sign of eQVzz, for the ground level's tabulated quadrupole moment Q of +751 mb (Stone, IAEA, INDC(NDS)-0833, 2021).", "By Löwdin's projections in the DFT code, Ir's d orbitals hold 7.74 electrons, and dxy + dx²−y² − (dxz + dyz)/2 − dz² is +0.99, with z along the axis of Vzz. These counts move charge from anions to cations, so they compare only between sites with like neighbours, and to about 0.03 electron. A positive imbalance makes Vzz more positive, but uneven p orbitals, which aren't counted, often outweigh it.", "The isomer shift is against Ir metal, from the density at the nucleus by a straight line that is fitted to the measured shifts of 7 sites. So few sites make the known error itself unsure, and five of them are complex ions, which we calculated in salts of our own choice."]}, "run_times": {"this_property": ["r²SCAN+rVV10 single point with electric field gradients (5 atoms, 3,200 k-points): 24 s on 4 vCPUs (Intel Xeon).", "r²SCAN+rVV10 single point with electric field gradients on a coarser k-mesh as a check (5 atoms, 1,536 k-points): 16 s on 4 vCPUs (Intel Xeon).", "r²SCAN+rVV10 single point (5 atoms, 720 k-points): 17 s on 4 vCPUs (AMD EPYC).", "Together these used 3.8 vCPU-minutes."]}}